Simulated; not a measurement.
{"formula": "C9H12Cu2N8O3", "space_group": "P-1", "property": "electric field gradients and quadrupole couplings", "method": {"name": "r²SCAN+rVV10", "program": "dft", "known_error": "In our tests on 74 crystals, none a known magnet or with a U, 83 quadrupole couplings lay typically 10% from the measured ones, but small ones can be far off, and in four salts with nearly degenerate d orbitals Fe's Mössbauer splittings were mostly 1.6 to 3 times too large."}, "notes": ["The gradients are for atoms at rest. Vzz is the tensor's principal value of largest size. A coupling is the size of eQVzz/h, for the isotope's tabulated quadrupole moment Q (Stone, IAEA, INDC(NDS)-0833, 2021). A site's number counts its element's sites in the structure's order.", "The gradients are those of the magnetic state, whose order, uneven filling of the orbitals or slight distortion can give a site a gradient or an asymmetry that the structure's symmetry forbids. Where it makes a site's atoms differ, the largest is given. An NQR line leaves out the hyperfine field of that order, which would split it.", "Our tests had no ²H, and no ¹⁴N in a molecule. Where water or a CH₃, NH₃ or NH₄ group turns, a measured coupling is an average, and can be far smaller.", "The remaining notes are on the crystal's structure and ground state.", "r²SCAN binds monovalent Cu in oxides too weakly against divalent Cu and the metal, by about 0.1 eV for each Cu atom in our test against measurement. So it makes Cu₂O unstable against CuO and Cu, though the real one is stable.", "Without a U, the gap in r²SCAN+rVV10 of a compound with moments on an open d shell can be several times too narrow.", "r²SCAN+rVV10 can choose the wrong magnetic order, or give one to a crystal that really has none."], "caution": "Some of these results are doubtful; see the notes after them.", "structure": {"cell": {"a": 7.957, "b": 8.503, "c": 10.562, "alpha": 75.62, "beta": 77.94, "gamma": 76.3}, "sites": [["Cu", "2i", 0.0175, 0.1275, 0.3394], ["Cu", "2i", 0.4193, 0.9771, 0.1619], ["C", "2i", -0.002, 0.7585, 0.1411], ["C", "2i", 0.0866, 0.8662, 0.1873], ["C", "2i", 0.1663, 0.577, 0.8846], ["C", "2i", 0.2061, 0.3654, 0.3428], ["C", "2i", 0.3249, 0.8191, 0.4768], ["C", "2i", 0.342, 0.2132, 0.3186], ["C", "2i", 0.3411, 0.318, 0.9318], ["C", "2i", 0.427, 0.3485, 0.6075], ["C", "2i", 0.5039, 0.2524, 0.2226], ["O", "2i", 0.0097, 0.9199, 0.2903], ["O", "2i", 0.2298, 0.897, 0.1179], ["O", "2i", 0.261, 0.1203, 0.2635], ["N", "2i", 0.0487, 0.3054, 0.4214], ["N", "2i", 0.0746, 0.6943, 0.8343], ["N", "2i", 0.2151, 0.8799, 0.5528], ["N", "2i", 0.2699, 0.462, 0.953], ["N", "2i", 0.3013, 0.4527, 0.6114], ["N", "2i", 0.4122, 0.1809, 0.9289], ["N", "2i", 0.3989, 0.9029, 0.8189], ["N", "2i", 0.4397, 0.7739, 0.3809], ["H", "2i", 0.0623, 0.6046, 0.5828], ["H", "2i", 0.0623, 0.256, 0.5181], ["H", "2i", 0.0999, 0.2911, 0.7803], ["H", "2i", 0.0668, 0.1667, 0.942], ["H", "2i", 0.0942, 0.6592, 0.1044], ["H", "2i", 0.1718, 0.4368, 0.2475], ["H", "2i", 0.2527, 0.4425, 0.3917], ["H", "2i", 0.3188, 0.9703, 0.7524], ["H", "2i", 0.3212, 0.8795, 0.9089], ["H", "2i", 0.3803, 0.1396, 0.414], ["H", "2i", 0.415, 0.6962, 0.7329], ["H", "2i", 0.4652, 0.3416, 0.1348]], "relaxed_in": "r²SCAN+rVV10", "starting_structure": "a measured one from the Crystallography Open Database"}, "values": {"sites": {"Cu1": {"Vzz_1e21_V_per_m2": -14.4, "asymmetry": 0.06, "Vzz_axis": "at 86° to its shortest bond (to O)", "isotope": "63Cu", "quadrupole_coupling_size_MHz": 76.4, "highest_NQR_line_MHz": 38.2}, "Cu2": {"Vzz_1e21_V_per_m2": -10.5, "asymmetry": 0.08, "Vzz_axis": "at 89° to its shortest bond (to O)", "isotope": "63Cu", "quadrupole_coupling_size_MHz": 56.0, "highest_NQR_line_MHz": 28.0}, "C1": {"Vzz_1e21_V_per_m2": 0.86, "asymmetry": 0.53}, "C2": {"Vzz_1e21_V_per_m2": 4.06, "asymmetry": 0.53}, "C3": {"Vzz_1e21_V_per_m2": -2.44, "asymmetry": 0.16}, "C4": {"Vzz_1e21_V_per_m2": 2.91, "asymmetry": 0.3}, "C5": {"Vzz_1e21_V_per_m2": -2.82, "asymmetry": 0.03}, "C6": {"Vzz_1e21_V_per_m2": 3.16, "asymmetry": 0.04}, "C7": {"Vzz_1e21_V_per_m2": -2.85, "asymmetry": 0.2}, "C8": {"Vzz_1e21_V_per_m2": -2.52, "asymmetry": 0.08}, "C9": {"Vzz_1e21_V_per_m2": 3.08, "asymmetry": 0.26}, "O1": {"Vzz_1e21_V_per_m2": -11.6, "asymmetry": 0.77, "isotope": "17O", "quadrupole_coupling_size_MHz": 7.2, "highest_NQR_line_MHz": 1.98}, "O2": {"Vzz_1e21_V_per_m2": -11.0, "asymmetry": 0.88, "isotope": "17O", "quadrupole_coupling_size_MHz": 6.82, "highest_NQR_line_MHz": 1.84}, "O3": {"Vzz_1e21_V_per_m2": -15.1, "asymmetry": 0.85, "isotope": "17O", "quadrupole_coupling_size_MHz": 9.33, "highest_NQR_line_MHz": 2.53}, "N1": {"Vzz_1e21_V_per_m2": -5.52, "asymmetry": 0.47, "isotope": "14N", "quadrupole_coupling_size_MHz": 2.73, "highest_NQR_line_MHz": 2.37}, "N2": {"Vzz_1e21_V_per_m2": -3.6, "asymmetry": 0.49, "isotope": "14N", "quadrupole_coupling_size_MHz": 1.78, "highest_NQR_line_MHz": 1.55}, "N3": {"Vzz_1e21_V_per_m2": 2.28, "asymmetry": 0.96, "isotope": "14N", "quadrupole_coupling_size_MHz": 1.13, "highest_NQR_line_MHz": 1.12}, "N4": {"Vzz_1e21_V_per_m2": 7.89, "asymmetry": 0.38, "isotope": "14N", "quadrupole_coupling_size_MHz": 3.9, "highest_NQR_line_MHz": 3.3}, "N5": {"Vzz_1e21_V_per_m2": -4.39, "asymmetry": 0.44, "isotope": "14N", "quadrupole_coupling_size_MHz": 2.17, "highest_NQR_line_MHz": 1.87}, "N6": {"Vzz_1e21_V_per_m2": 2.0, "asymmetry": 0.38, "isotope": "14N", "quadrupole_coupling_size_MHz": 0.991, "highest_NQR_line_MHz": 0.838}, "N7": {"Vzz_1e21_V_per_m2": -5.71, "asymmetry": 0.39, "isotope": "14N", "quadrupole_coupling_size_MHz": 2.82, "highest_NQR_line_MHz": 2.39}, "N8": {"Vzz_1e21_V_per_m2": 7.77, "asymmetry": 0.43, "isotope": "14N", "quadrupole_coupling_size_MHz": 3.84, "highest_NQR_line_MHz": 3.3}, "H1": {"Vzz_1e21_V_per_m2": 3.09, "asymmetry": 0.11, "isotope": "2H", "quadrupole_coupling_size_MHz": 0.214, "highest_NQR_line_MHz": 0.167}, "H2": {"Vzz_1e21_V_per_m2": 3.32, "asymmetry": 0.11, "isotope": "2H", "quadrupole_coupling_size_MHz": 0.23, "highest_NQR_line_MHz": 0.178}, "H3": {"Vzz_1e21_V_per_m2": 2.75, "asymmetry": 0.03, "isotope": "2H", "quadrupole_coupling_size_MHz": 0.19, "highest_NQR_line_MHz": 0.144}, "H4": {"Vzz_1e21_V_per_m2": 2.73, "asymmetry": 0.04, "isotope": "2H", "quadrupole_coupling_size_MHz": 0.189, "highest_NQR_line_MHz": 0.143}, "H5": {"Vzz_1e21_V_per_m2": 2.85, "asymmetry": 0.02, "isotope": "2H", "quadrupole_coupling_size_MHz": 0.197, "highest_NQR_line_MHz": 0.149}, "H6": {"Vzz_1e21_V_per_m2": 2.71, "asymmetry": 0.06, "isotope": "2H", "quadrupole_coupling_size_MHz": 0.187, "highest_NQR_line_MHz": 0.143}, "H7": {"Vzz_1e21_V_per_m2": 2.65, "asymmetry": 0.05, "isotope": "2H", "quadrupole_coupling_size_MHz": 0.183, "highest_NQR_line_MHz": 0.14}, "H8": {"Vzz_1e21_V_per_m2": 3.41, "asymmetry": 0.1, "isotope": "2H", "quadrupole_coupling_size_MHz": 0.235, "highest_NQR_line_MHz": 0.182}, "H9": {"Vzz_1e21_V_per_m2": 3.26, "asymmetry": 0.11, "isotope": "2H", "quadrupole_coupling_size_MHz": 0.225, "highest_NQR_line_MHz": 0.175}, "H10": {"Vzz_1e21_V_per_m2": 2.49, "asymmetry": 0.04, "isotope": "2H", "quadrupole_coupling_size_MHz": 0.172, "highest_NQR_line_MHz": 0.131}, "H11": {"Vzz_1e21_V_per_m2": 2.66, "asymmetry": 0.04, "isotope": "2H", "quadrupole_coupling_size_MHz": 0.184, "highest_NQR_line_MHz": 0.14}, "H12": {"Vzz_1e21_V_per_m2": 2.7, "asymmetry": 0.07, "isotope": "2H", "quadrupole_coupling_size_MHz": 0.186, "highest_NQR_line_MHz": 0.143}}}, "ground_state": {"method": "r²SCAN+rVV10", "program": "dft", "energy_above_hull_meV_per_atom": 250, "magnetic_order": "ferrimagnetic"}, "notes_on_the_results": {"notes": ["By Löwdin's projections, Cu1's d orbitals hold 9.29 electrons, and dxy + dx²−y² − (dxz + dyz)/2 − dz² is −0.59, with z along the axis of Vzz; Cu2's d orbitals hold 9.29 electrons, and dxy + dx²−y² − (dxz + dyz)/2 − dz² is −0.59, with z along the axis of Vzz. These counts move charge from anions to cations, so they compare only between sites with like neighbours, and to about 0.03 electron. A positive imbalance makes Vzz more positive, but uneven p orbitals, which aren't counted, often outweigh it.", "Where the asymmetry is near 1, Vzz's sign and axis say little.", "The remaining notes are on the crystal's structure and ground state.", "Its volume ends 8% smaller than in the measured structure from which it began. The calculation leaves out thermal and zero-point expansion.", "Its opposed Cu moments are equal, as in an antiferromagnet, and it counts as ferrimagnetic only because no symmetry relates their sites."]}, "run_times": {"this_property": ["r²SCAN+rVV10 single point with electric field gradients (68 atoms, 72 k-points, spin-polarised): 2.1 min on 16 vCPUs (AMD EPYC).", "r²SCAN+rVV10 single point (68 atoms, 72 k-points, spin-polarised): 2.9 min on 16 vCPUs (AMD EPYC).", "Together these used 81 vCPU-minutes."]}}